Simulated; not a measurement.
{"formula": "TiFeCoNi", "space_group": "Pmmm", "property": "Bader charges", "method": {"name": "r²SCAN, with Bader's analysis of the density", "program": "our DFT code", "known_error": "In our tests on over 100 crystals, our DFT code's and VASP's mean charges of an element differed by 0.01 e in the median, and by about 0.3 e at most, in perchlorates, where our DFT code's match a calculation with all the electrons."}, "notes": ["A Bader charge is not an oxidation state: in a salt it's usually smaller, and in an alloy it also counts how the atoms share the space.", "Our own script averages the atoms' charges, and gives any maximum of the density on a bond between two like atoms of a non-metal or metalloid to those atoms.", "Electrons between the atoms, as in an electride, count as an atom's unless the density has a maximum there.", "The remaining notes are on the crystal's structure and ground state.", "r²SCAN puts the magnetic metals Cr, Fe and Co too low in energy beside many of their compounds, so one that has been made can seem unstable, most of all where that element is among its competing phases.", "r²SCAN can give a metal moments that are too large, or that the real one lacks, and can choose the wrong order."], "values": {"mean_charges_e": {"Ti": 1.37, "Fe": -0.1, "Co": -0.53, "Ni": -0.74}, "mean_basin_volumes_Å3": {"Ti": 9.1, "Fe": 12.2, "Co": 13.0, "Ni": 13.3}}, "structure": {"cell": {"a": 3.471, "b": 3.721, "c": 3.68}, "sites": [["Ti", "1a", 0, 0, 0], ["Fe", "1g", 0, 0.5, 0.5], ["Co", "1f", 0.5, 0.5, 0], ["Ni", "1d", 0.5, 0, 0.5]], "relaxed_in": "r²SCAN", "starting_structure": "a calculated one from the Alexandria database"}, "ground_state": {"method": "r²SCAN", "program": "our DFT code", "energy_above_hull_meV_per_atom": 108, "magnetic_order": "ferrimagnetic"}, "run_times": {"this_property": ["Our DFT code, r²SCAN single point with Bader charges (4 atoms, 4,368 k-points, spin-polarised): 84 s on 16 vCPUs (AMD EPYC)."]}}